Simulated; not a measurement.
{"formula": "Cu5Al2Te7", "space_group": "C2", "property": "relaxed structure and formation energy", "method": {"name": "r²SCAN+rVV10", "program": "dft"}, "notes": ["A learned potential took the relaxation's first steps, and DFT finished it. No distortion of lower symmetry was looked for, except any that an order of spins or orbitals brings, so the crystal may be unstable against one.", "The values with spin–orbit coupling rest on a further run, with no atom moved. All the others leave it out.", "The hull is built from a list of measured and predicted phases of these elements, in the same method. Most of those were relaxed by a learned potential and then loosely by DFT, which in a few left the potential's cell as it was.", "In our tests the cohesive energies of 22 transition metals missed by 0.4 eV per atom on average, and a compound carries its elements' errors in proportion.", "The states at the Fermi level are averaged over about 0.1 eV.", "A label such as Cu1 counts that element's sites, in the structure's order.", "The formation energy is relative to fcc Cu, fcc Al and trigonal Te.", "Our list of phases has no other structure of this formula, so none was compared."], "structure": {"cell": {"a": 13.296, "b": 5.925, "c": 9.326, "beta": 98.31}, "sites": [["Cu", "2a", 0, 0, 0], ["Cu", "4c", 0.1443, 0.0042, 0.4272], ["Cu", "4c", 0.2149, 0.5009, 0.1429], ["Al", "4c", 0.0723, 0.4946, 0.718], ["Te", "2b", 0, 0.7636, 0.5], ["Te", "4c", 0.0762, 0.2455, 0.2109], ["Te", "4c", 0.1446, 0.7584, 0.9348], ["Te", "4c", 0.2181, 0.2453, 0.6408]], "relaxed_in": "r²SCAN+rVV10", "before_relaxation": {"source": "a guess, made by putting other elements into another crystal's structure, and relaxing or resizing it with learned potentials", "space_group": "C2", "cell": {"a": 13.342, "b": 5.955, "c": 9.388, "beta": 98.22}, "sites": [["Cu", "2a", 0, 0, 0], ["Cu", "4c", 0.1445, 0.0048, 0.4274], ["Cu", "4c", 0.2149, 0.5006, 0.1418], ["Al", "4c", 0.0721, 0.4949, 0.7178], ["Te", "2b", 0, 0.7607, 0.5], ["Te", "4c", 0.0753, 0.2465, 0.2112], ["Te", "4c", 0.1439, 0.7571, 0.9331], ["Te", "4c", 0.2173, 0.2458, 0.6419]]}}, "values": {"formation_energy_eV_per_atom": -0.247, "energy_above_hull_meV_per_atom": 10, "cohesive_energy_eV_per_atom": 3.51, "band_gap_eV": 0.0, "states_at_fermi_level_per_eV_per_atom": 0.52, "unenhanced_sommerfeld_coefficient_mJ_per_K2_per_mol_of_atoms": 1.24, "density_g_per_cm3": 5.78, "volume_Å3_per_atom": 25.96, "magnetic_order": "none", "formation_energy_with_spin_orbit_eV_per_atom": -0.243, "band_gap_with_spin_orbit_eV": 0.0, "states_at_fermi_level_with_spin_orbit_per_eV_per_atom": 0.49, "dimensions_of_bonding": 3, "is_polar": true, "nearest_neighbours_Å": {"Cu–Te": 2.53, "Al–Te": 2.62}, "neighbours": {"Cu1, Cu2 and Cu3": "4 Te at 2.53 to 2.56 Å [CuTe₄ tetrahedron]", "Al": "4 Te (2 at 2.62, 1 at 2.63 and 1 at 2.65 Å) [AlTe₄ tetrahedron]", "Te1": "2 Cu at 2.56 Å and 2 Al at 2.65 Å", "Te2, Te3 and Te4": "3 Cu at 2.53 to 2.54 Å and 1 Al at 2.62 to 2.63 Å"}, "lowest_mixture_of_other_formulas": [{"formula": "CuAlTe2", "space_group": "I-42d", "share_of_atoms": 0.571, "formation_energy_eV_per_atom": -0.398, "structure_is_from": "the Materials Project"}, {"formula": "CuTe", "space_group": "Pmmn", "share_of_atoms": 0.429, "formation_energy_eV_per_atom": -0.069, "structure_is_from": "the Materials Project"}], "energy_above_that_mixture_meV_per_atom": 10}, "notes_on_the_results": {"notes": ["Through their 4 Te, Cu1 and Cu3 each share corners with 8 Cu (Cu–Te–Cu 110 to 112°) and 4 Al. Through its 4 Te, Cu2 shares corners with 7 Cu (Cu–Te–Cu 110 to 112°) and 5 Al. Through its 4 Te, Al shares corners with 11 Cu and 1 Al (Al–Te–Al 106°).", "The relaxed crystal is itself among the listed phases, one built by analogy with a form of Cu₅Sn₂Te₇.", "No lower state came from starting with parallel or opposed spins."], "on_the_method": {"known_error": "On compounds with a large volume per atom in our tests, it missed measured formation enthalpies by 0.06 eV per atom and volumes by 1.7% on average. Its competing phases and elements may have used any of our builds. Put on one zero, their energies agreed within 0.13 meV per atom in nine of ten, but about one magnetic run in fifty ended in another state."}}, "run_times": {"relaxation_and_ground_state": ["The learned potential PET-MAD, first guess at the structure, which DFT may not use (14 atoms): 9 s on 4 vCPUs (Intel Xeon).", "r²SCAN+rVV10 single point (14 atoms, 30 k-points, spin-polarised): 38 s on 4 vCPUs (AMD EPYC).", "r²SCAN+rVV10 single point, 11 runs: from 11 s (14 atoms, 100 k-points, light settings) to 31 s (14 atoms, 288 k-points) on 16 vCPUs (AMD EPYC), summing to 4.2 min.", "r²SCAN+rVV10 relaxation (14 atoms, 108 k-points, 4 steps): 30 s on 16 vCPUs (AMD EPYC).", "r²SCAN+rVV10 single point with band energies (14 atoms, 162 k-points, bands at 164 k-points): 45 s on 16 vCPUs (AMD EPYC).", "r²SCAN+rVV10 single point with density of states (14 atoms, 64 k-points, 512-point k-mesh for the density of states): 24 s on 16 vCPUs (AMD EPYC).", "r²SCAN+rVV10+SOC single point with density of states (14 atoms, 64 k-points, 512-point k-mesh for the density of states): 1.9 min on 16 vCPUs (AMD EPYC).", "Together these used 2.1 vCPU-hours."]}}